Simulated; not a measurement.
{"formula": "LaRhO3", "space_group": "Pnma", "property": "relaxed structure and ground state", "method": {"name": "revPBE", "program": "dft", "in_general": "The crystal is relaxed with density functional theory in a plane-wave PAW code, using revPBE, a GGA functional, with spin. DFT starts from a learned potential's guess (PET-MAD or PET-OMat) where that lies near the starting structure, and from the starting structure too where the guess goes far. A few collinear magnetic orders are tried wherever a moment survives, and the relaxation keeps the starting symmetry unless such an order lowers it. All this is at 0 K, for perfectly ordered crystals, without zero-point energy, spin–orbit coupling, a Hubbard U or long-range dispersion forces."}, "structure": {"cell": {"a": 5.885, "b": 7.974, "c": 5.552}, "sites": [["La", "4c", 0.0689, 0.25, 0.4807], ["Rh", "4a", 0, 0, 0], ["O", "4c", 0.4694, 0.25, 0.6039], ["O", "8d", 0.1986, 0.5522, 0.691]], "relaxed_in": "revPBE", "starting_structure": "a measured one from the Crystallography Open Database", "before_relaxation": {"space_group": "Pnma", "cell": {"a": 5.7, "b": 7.897, "c": 5.524}, "sites": [["La", "4c", 0.057, 0.25, 0.486], ["Rh", "4a", 0, 0, 0], ["O", "4c", 0.4796, 0.25, 0.5918], ["O", "8d", 0.2022, 0.5475, 0.697]]}}, "values": {"volume_Å3_per_atom": 13.03, "density_g_per_cm3": 7.39, "formation_energy_eV_per_atom": -1.958, "band_gap_eV": 0.53, "least_direct_gap_eV": 0.53, "magnetic_order": "none"}, "measured": ["Measured at 294 K: a = 5.700 Å, b = 7.897 Å and c = 5.524 Å (Macquart et al., Crystal Growth & Design, 2006; COD 4511446). The relaxed volume is 4.8% larger. In the measured cell, the relaxed fractional coordinates put every atom within 0.09 Å of its measured place."], "notes_on_the_results": {"notes": ["Relaxed LaRhO₃: space group Pnma, 20 atoms in the primitive cell, 13.03 Å³ per atom, 7.39 g/cm³", "Neighbours: La has 8 O at 2.38 to 2.78 Å [1 more O at 3.30 Å]. Rh has 6 O (2 at 2.08, 2 at 2.11 and 2 at 2.12 Å) [RhO₆ octahedron]. O1 has 2 Rh at 2.08 Å (146° apart) and 2 La at 2.38 and 2.45 Å. O2 has 2 Rh at 2.11 and 2.12 Å (146° apart) and 3 La (1 at 2.42, 1 at 2.64 and 1 at 2.78 Å). The shortest La–Rh distance is 3.23 Å, La–La 3.90 Å and Rh–Rh 3.99 Å.", "Formation energy: −1.958 eV per atom, from double hcp La (space group P6_3/mmc), fcc Rh (space group Fm-3m) and O₂ molecules.", "Magnetism: no moments survive from a start with parallel spins.", "Band gap (revPBE): 0.53 eV, direct, at Γ. The conduction bands are as low at a point near k = (0, 0.27, 0), to within 0.01 eV. Here k is in the reciprocal axes of the conventional cell."]}, "run_times": {"this_calculation": ["revPBE single point, 3 runs (20 atoms): from 19 s (36 k-points, spin-polarised) to 30 s (192 k-points) on 4 vCPUs, summing to 75 s.", "revPBE relaxation (20 atoms, 72 k-points, 6 steps): 31 s on 4 vCPUs (Intel Xeon).", "revPBE single point with band energies (20 atoms, 96 k-points, bands at 115 k-points): 13 s on 16 vCPUs (AMD EPYC).", "revPBE single point with band energies (20 atoms, 96 k-points, bands at 11 k-points): 32 s on 4 vCPUs (Intel Xeon).", "Together these used 13 vCPU-minutes."]}}